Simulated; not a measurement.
{"formula": "Cs2PbCrCl6", "space_group": "I4/m", "property": "relaxed structure and formation energy", "method": {"name": "r²SCAN+U+rVV10 (U = 1 eV on Cr)", "program": "dft", "known_error": "On oxides and halides with a U in our tests, it missed measured formation enthalpies by 0.03 eV per atom and volumes by 2% on average. Its competing phases and elements may have used any of our builds. Put on one zero, their energies agreed within 0.13 meV per atom in nine of ten, but about one magnetic run in fifty ended in another state."}, "notes": ["The values with spin–orbit coupling rest on a further run, with no atom moved and the spins started along c. All the others leave it out. In our tests on four compounds of Pb, formation energies lay 0.12 eV per atom below measured enthalpies on average without the coupling, and 0.03 below with it.", "The hull is built from a list of measured and predicted phases of these elements, in the same method. Most of those were relaxed by a learned potential and then loosely by DFT, which in a few left the potential's cell as it was.", "The energies of the metals with a U, and of O₂, F₂ and Cl₂, each have a shift that is fitted to measured formation enthalpies.", "A label such as Cl1 counts that element's sites, in the structure's order.", "The formation energy is relative to bcc Cs, fcc Pb, Cr's fitted energy and Cl₂'s fitted energy.", "Our list of phases has no other structure of this formula, so none was compared.", "Its gap is called direct or indirect in the zone of the magnetic cell, which is twice as large as the crystal's primitive cell and folds its bands.", "In our tests on five chlorides and bromides, the gap in r²SCAN with a U was up to 1.5 eV too narrow.", "r²SCAN+U+rVV10 can choose the wrong magnetic order, or give one to a crystal that really has none."], "caution": "Some of these results are doubtful; see the notes after them.", "structure": {"cell": {"a": 7.364, "c": 11.11}, "sites": [["Cs", "4d", 0, 0.5, 0.25], ["Pb", "2a", 0, 0, 0], ["Cr", "2b", 0, 0, 0.5], ["Cl", "4e", 0, 0, 0.2543], ["Cl", "8h", 0.2377, 0.304, 0]], "relaxed_in": "r²SCAN+U+rVV10 (U = 1 eV on Cr)", "before_relaxation": {"source": "a calculated one from the Open Quantum Materials Database", "space_group": "I4/m", "cell": {"a": 7.542, "c": 10.776}, "sites": [["Cs", "4d", 0, 0.5, 0.25], ["Pb", "2a", 0, 0, 0], ["Cr", "2b", 0, 0, 0.5], ["Cl", "4e", 0, 0, 0.2664], ["Cl", "8h", 0.2459, 0.2913, 0]]}}, "values": {"formation_energy_eV_per_atom": -1.769, "energy_above_hull_meV_per_atom": 20, "band_gap_eV": 1.19, "gap_is_direct": false, "least_direct_gap_eV": 1.22, "density_g_per_cm3": 4.07, "volume_Å3_per_atom": 30.12, "magnetic_order": "antiferromagnetic", "kind_of_order_is_decided_in_this_method": true, "net_moment_μB_per_formula_unit": 0.0, "formation_energy_with_spin_orbit_eV_per_atom": -1.739, "band_gap_with_spin_orbit_eV": 1.1, "dimensions_of_bonding": 3, "is_polar": false, "nearest_neighbours_Å": {"Cr–Cl": 2.41, "Pb–Cl": 2.83, "Cs–Cl": 3.59}, "neighbours": {"Cs": "12 Cl (4 at 3.59, 4 at 3.68 and 4 at 4.06 Å) [CsCl₁₂ cuboctahedron]", "Pb": "6 Cl (2 at 2.83 and 4 at 2.84 Å) [PbCl₆ octahedron]", "Cr": "6 Cl (4 at 2.41 and 2 at 2.73 Å) [CrCl₆ octahedron, uneven bonds]", "Cl1": "1 Cr at 2.73 Å, 1 Pb at 2.83 Å (Cr–Cl–Pb 180°) and 4 Cs at 3.68 Å", "Cl2": "1 Cr at 2.41 Å, 1 Pb at 2.84 Å (Cr–Cl–Pb 165°) and 4 Cs (2 at 3.59 and 2 at 4.06 Å)"}, "lowest_mixture_of_other_formulas": [{"formula": "CsPb2Cl5", "space_group": "I4/mcm", "share_of_atoms": 0.4, "formation_energy_eV_per_atom": -1.64, "structure_is_from": "the Materials Project"}, {"formula": "Cs2CrCl4", "space_group": "Cmce", "share_of_atoms": 0.35, "formation_energy_eV_per_atom": -1.952, "structure_is_by_analogy": true}, {"formula": "CsCrCl3", "space_group": "C2/c", "share_of_atoms": 0.25, "formation_energy_eV_per_atom": -1.8, "structure_is_from": "the Materials Project"}], "energy_above_that_mixture_meV_per_atom": 20}, "notes_on_the_results": {"notes": ["DFT reaches this structure both by itself and after a learned potential has taken the relaxation's first steps. No distortion of lower symmetry was looked for, except any that an order of spins or orbitals brings, so the crystal may be unstable against one.", "Through its 6 Cl, Pb shares corners with 6 Cr. Through its 6 Cl, Cr shares corners with 6 Pb. That count leaves out Cs.", "The spins lie 7.4 Å or more apart and hardly couple, so they would be paramagnetic at all but the lowest temperatures.", "Occupations of the d shells' natural orbitals, out of 1 for each spin, with U = 1 eV on Cr: Cr, majority 0.99 × 3, 0.96, 0.27 and minority 0.17, 0.09, 0.05, 0.04 × 2.", "The electrons with a U may settle in several states, and this is the lowest that a search found in this cell."]}, "run_times": {"relaxation_and_ground_state": ["The learned potential PET-OMat, first guess at the structure, which DFT may not use (10 atoms): 9 s on 4 vCPUs (Intel Xeon).", "r²SCAN+U+rVV10 single point, 13 runs (10 atoms, spin-polarised): from 9 s to 21 s (both of those: 3×3×3 k-mesh) on 4 vCPUs (Intel Xeon), summing to 3.0 min.", "r²SCAN+U+rVV10 single point, 10 runs (spin-polarised): from 7 s (10 atoms, 60 k-points, light settings) to 38 s (20 atoms, 64 k-points) on 16 vCPUs (Intel Xeon), summing to 2.5 min.", "r²SCAN+U+rVV10 search for the lowest filling of the orbitals, 3 runs (spin-polarised, light settings): from 39 s (20 atoms, 4 k-points) to 95 s (10 atoms, 2×2×2 k-mesh) on 4 vCPUs, summing to 3.3 min.", "r²SCAN+U+rVV10 relaxation, 4 runs (10 atoms, spin-polarised): from 16 s (5×5×5 k-mesh, 2 steps) to 62 s (4×4×4 k-mesh, 12 steps) on 16 vCPUs (Intel Xeon), summing to 1.9 min.", "r²SCAN+U+rVV10 single point with band energies, 3 runs (20 atoms, spin-polarised): from 13 s (12 k-points, bands at 11 k-points) to 67 s (64 k-points, bands at 89 k-points) on 16 vCPUs, summing to 1.9 min.", "r²SCAN+U+rVV10+SOC single point with band energies (20 atoms, 12 k-points, bands at 11 k-points): 41 s on 16 vCPUs (Intel Xeon).", "Together these used 2.3 vCPU-hours."]}}